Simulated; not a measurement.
{"formula": "BaAu4", "space_group": "C2/m", "property": "plasma frequency and Fermi velocity", "method": {"name": "r²SCAN", "program": "The DFT code and BoltzTraP2 26.3.1", "known_error": "In our tests on 28 metals, its plasma frequencies missed the measured ones by 13% in the median and were mostly too high, most of all in the magnets Fe and FeSn, at 1.7 and 2.6 times the measured."}, "notes": ["BoltzTraP2 interpolated the bands from 468 irreducible k-points. The sums over the Fermi surface are at 300 K, without spin–orbit coupling. The plasma frequency is Drude's, unscreened. All electrons are taken to have one mean free path λ, which isn't calculated. Correlations that make electrons heavier are left out."], "structure": {"cell": {"a": 7.379, "b": 6.669, "c": 6.054, "beta": 124.55}, "sites": [["Ba", "2a", 0, 0, 0], ["Au", "4h", 0, 0.2891, 0.5], ["Au", "4i", 0.3253, 0, 0.7414]], "relaxed_in": "r²SCAN", "starting_structure": "a calculated one from the Alexandria database"}, "values": {"plasma_frequency_eV": 4.07, "rms_fermi_velocity_1e5_m_per_s": 7.88, "resistivity_times_mean_free_path_1e-16_ohm_m2": 24.6, "lowest_plasma_frequency_eV": 2.93, "highest_plasma_frequency_eV": 5.08, "resistivity_times_mean_free_path_along_best_axis_1e-16_ohm_m2": 17.4, "resistivity_times_mean_free_path_along_worst_axis_1e-16_ohm_m2": 40.8}, "ground_state": {"method": "r²SCAN", "program": "dft", "energy_above_hull_meV_per_atom": 43, "magnetic_order": "none"}, "notes_on_the_results": {"notes": ["The plasma frequency is 5.08 eV along b, 3.91 at 4° from a and 2.93 at 4° from the normal to the ab plane, with a root mean square of 4.07. On their own k-mesh, these sums have 0.25 states per eV and atom at the Fermi level.", "The resistivity times λ is 17.4 × 10⁻¹⁶ Ω m² along b, 25.1 at 8° from a and 40.8 at 8° from the normal to the ab plane, with a harmonic mean of 24.6."]}, "run_times": {"this_property": ["r²SCAN single point with band energies (5 atoms, 384 k-points, bands at 172 k-points): 23 s on 4 vCPUs (Intel Xeon).", "r²SCAN single point with band energies, 2 runs (5 atoms, 384 k-points): 13 s (bands at 468 k-points) and 19 s (bands at 320 k-points) on 16 vCPUs (Intel Xeon).", "BoltzTraP2, band interpolation and Boltzmann transport, 2 runs (5 atoms, 4 bands): 9 s (468 irreducible k-points) and 10 s (172 irreducible k-points) on 4 vCPUs (Intel Xeon).", "Together these used 11 vCPU-minutes."]}}